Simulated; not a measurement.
{"formula": "Fe3Co5", "space_group": "P4/mmm", "property": "relaxed structure and formation energy", "method": {"name": "r²SCAN", "program": "dft", "known_error": "On magnetic metals in our tests, it missed measured formation enthalpies by 0.08 eV per atom and volumes by 2% on average. Its competing phases and elements may have used any of our builds. Put on one zero, their energies agreed within 0.13 meV per atom in nine of ten, but about one magnetic run in fifty ended in another state."}, "notes": ["A learned potential took the relaxation's first steps, and DFT finished it. No distortion of lower symmetry was looked for, except any that an order of spins or orbitals brings, so the crystal may be unstable against one.", "The hull is built from a list of measured and predicted phases of these elements, in the same method. Most of those were relaxed by a learned potential and then loosely by DFT, which in a few left the potential's cell as it was.", "In our tests the cohesive energies of 22 transition metals missed by 0.4 eV per atom on average, and a compound carries its elements' errors in proportion.", "The states at the Fermi level are averaged over about 0.1 eV.", "A label such as Fe1 counts that element's sites, in the structure's order.", "The formation energy is relative to ferromagnetic bcc Fe and ferromagnetic fcc Co (lower in r²SCAN than its usual form).", "r²SCAN puts the magnetic metals Cr, Fe and Co too low in energy beside many of their compounds, so one that has been made can seem unstable, most of all where that element is among its competing phases. In our tests, the formation energies of CoSb, Co₂P, Zr₂Co, HfCo₂, FeGe, FeSi and Cr₃Si lay about 0.1 to 0.2 eV per atom above measured ones, but those of Pt's alloys with Cr or Fe (CrPt₃, FePt, FePt₃ and Fe₃Pt) lay about as far below.", "r²SCAN can give a metal moments that are too large, or that the real one lacks, and can choose the wrong order."], "values": {"formation_energy_eV_per_atom": -0.148, "energy_above_hull_meV_per_atom": 17, "cohesive_energy_eV_per_atom": 4.85, "band_gap_eV": 0.0, "states_at_fermi_level_per_eV_per_atom": 0.76, "unenhanced_sommerfeld_coefficient_mJ_per_K2_per_mol_of_atoms": 1.79, "density_g_per_cm3": 8.49, "volume_Å3_per_atom": 11.3, "magnetic_order": "ferromagnetic", "kind_of_order_is_decided_in_this_method": true, "net_moment_μB_per_formula_unit": 18.11, "dimensions_of_bonding": 3, "is_polar": false, "nearest_neighbours_Å": {"Co–Co": 2.44, "Fe–Co": 2.45}, "neighbours": {"Fe1": "8 Co at 2.45 Å and 6 Fe (4 at 2.82 and 2 at 2.83 Å)", "Fe2": "10 Co (8 at 2.45 and 2 at 2.82 Å) and 4 Fe (2 at 2.82 and 2 at 2.83 Å)", "Co1": "10 Co (8 at 2.44 and 2 at 2.83 Å) and 4 Fe at 2.82 Å", "Co2": "8 Co (2 at 2.44, 2 at 2.82 and 4 at 2.83 Å) and 6 Fe at 2.45 Å"}, "lowest_mixture_of_other_formulas": [{"formula": "Fe3Co4", "space_group": "I4/mmm", "share_of_atoms": 0.875, "formation_energy_eV_per_atom": -0.189, "structure_is_from": "Alexandria"}, {"formula": "Co", "share_of_atoms": 0.125}], "energy_above_that_mixture_meV_per_atom": 17}, "structure": {"cell": {"a": 5.65, "c": 2.832}, "sites": [["Fe", "1a", 0, 0, 0], ["Fe", "2f", 0, 0.5, 0], ["Co", "1c", 0.5, 0.5, 0], ["Co", "4k", 0.2507, 0.2507, 0.5]], "relaxed_in": "r²SCAN", "before_relaxation": {"source": "a calculated one from the Alexandria database", "space_group": "P4/mmm", "cell": {"a": 5.676, "c": 2.835}, "sites": [["Fe", "1a", 0, 0, 0], ["Fe", "2f", 0, 0.5, 0], ["Co", "1c", 0.5, 0.5, 0], ["Co", "4k", 0.2489, 0.2489, 0.5]]}}, "notes_on_the_results": {"notes": ["Another structure of this formula, one from Alexandria in space group Cmmm, lies 2 meV per atom below the crystal, which counts as a tie, and has nearly the same volume."]}, "run_times": {"relaxation_and_ground_state": ["The learned potential PET-OMat, first guess at the structure, which DFT may not use (8 atoms): 9 s on 4 vCPUs (AMD EPYC).", "r²SCAN single point, 21 runs: from 7 s (8 atoms, 450 k-points, light settings) to 41 s (8 atoms, 980 k-points, spin-polarised) on 4 vCPUs (AMD EPYC), summing to 8.4 min.", "r²SCAN single point, 8 runs (16 atoms, spin-polarised): from 11 s (250 k-points, light settings) to 35 s (490 k-points) on 16 vCPUs (AMD EPYC), summing to 2.6 min.", "r²SCAN relaxation, 4 runs (spin-polarised): from 11 s (8 atoms, 400 k-points, 5 steps) to 28 s (16 atoms, 200 k-points, 7 steps) on 16 vCPUs (AMD EPYC), summing to 64 s.", "r²SCAN single point with band energies (8 atoms, 980 k-points, bands at 237 k-points, spin-polarised): 19 s on 16 vCPUs (AMD EPYC).", "Together these used 99 vCPU-minutes."]}}